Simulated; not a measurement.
{"formula": "TiAuSi", "space_group": "Pnma", "property": "relaxed structure and formation energy", "method": {"name": "r²SCAN", "program": "our DFT code", "known_error": "On alloys and other crystals with few anions or none in our tests, it missed measured formation enthalpies by 0.05 eV per atom and volumes by 1.5% on average. Its competing phases and elements may have used any of our builds. Put on one zero, their energies agreed within 0.13 meV per atom in nine of ten, but about one magnetic run in fifty ended in another state."}, "notes": ["A learned potential took the relaxation's first steps, and DFT finished it. No distortion of lower symmetry was looked for, except any that an order of spins or orbitals brings, so the crystal may be unstable against one.", "The values with spin–orbit coupling rest on a further run, with no atom moved. All the others leave it out. In our tests on six compounds, our DFT code and VASP differed by 0.01 eV per atom on average in the coupling's effect on the formation energy.", "The hull is built from a list of measured and predicted phases of these elements, in the same method. Most of those were relaxed by a learned potential and then loosely by DFT, which in a few left the potential's cell as it was.", "In our tests the cohesive energies of 22 transition metals missed by 0.4 eV per atom on average, and a compound carries its elements' errors in proportion.", "The states at the Fermi level are averaged over about 0.1 eV.", "The formation energy is relative to ω-Ti (lower in r²SCAN than its usual form), fcc Au and diamond Si.", "Our list of phases has no other structure of this formula, so none was compared."], "values": {"formation_energy_eV_per_atom": -0.484, "energy_above_hull_meV_per_atom": 48, "cohesive_energy_eV_per_atom": 4.74, "band_gap_eV": 0.0, "states_at_fermi_level_per_eV_per_atom": 0.61, "unenhanced_sommerfeld_coefficient_mJ_per_K2_per_mol_of_atoms": 1.43, "density_g_per_cm3": 9.6, "volume_Å3_per_atom": 15.73, "magnetic_order": "none", "formation_energy_with_spin_orbit_eV_per_atom": -0.514, "band_gap_with_spin_orbit_eV": 0.0, "states_at_fermi_level_with_spin_orbit_per_eV_per_atom": 0.61, "dimensions_of_bonding": 3, "is_polar": false, "nearest_neighbours_Å": {"Au–Si": 2.41, "Ti–Si": 2.68}, "neighbours": {"Ti": "5 Si (1 at 2.68, 2 at 2.69 and 2 at 2.87 Å), 6 Au at 2.92 to 3.14 Å and 4 Ti (2 at 3.28 and 2 at 3.41 Å)", "Au": "4 Si (1 at 2.41, 2 at 2.47 and 1 at 2.61 Å), 6 Ti at 2.92 to 3.14 Å and 2 Au at 3.06 Å [distorted cuboctahedron]", "Si": "4 Au (1 at 2.41, 2 at 2.47 and 1 at 2.61 Å) and 5 Ti (1 at 2.68, 2 at 2.69 and 2 at 2.87 Å)"}, "shortest_distances_of_other_pairs_Å": {"Si–Si": 3.78}, "lowest_mixture_of_other_formulas": [{"formula": "TiSi", "space_group": "Pnma", "share_of_atoms": 0.583, "formation_energy_eV_per_atom": -0.796, "structure_is_from": "the Materials Project"}, {"formula": "Au4Si", "space_group": "I-42m", "share_of_atoms": 0.208, "formation_energy_eV_per_atom": -0.019, "structure_is_from": "OQMD"}, {"formula": "TiAu4", "space_group": "I4/m", "share_of_atoms": 0.208, "formation_energy_eV_per_atom": -0.305, "structure_is_from": "the Materials Project"}], "energy_above_that_mixture_meV_per_atom": 48}, "structure": {"cell": {"a": 6.432, "b": 3.895, "c": 7.535}, "sites": [["Ti", "4c", 0.0206, 0.25, 0.1745], ["Au", "4c", 0.1623, 0.25, 0.5732], ["Si", "4c", 0.2593, 0.25, 0.8824]], "relaxed_in": "r²SCAN", "before_relaxation": {"source": "a calculated one from the Alexandria database", "space_group": "Pnma", "cell": {"a": 6.451, "b": 3.916, "c": 7.606}, "sites": [["Ti", "4c", 0.0222, 0.25, 0.1748], ["Au", "4c", 0.1611, 0.25, 0.5713], ["Si", "4c", 0.2559, 0.25, 0.8807]]}}, "notes_on_the_results": {"notes": ["The relaxed crystal is itself among the listed phases, one built by analogy with a form of TiCuSi.", "No lower state came from starting with parallel or opposed spins. The first, coarse run had moments, which died in the relaxation."]}, "run_times": {"relaxation_and_ground_state": ["The learned potential PET-MAD, first guess at the structure, which DFT may not use (12 atoms): 12 s on 4 vCPUs (AMD EPYC).", "Our DFT code, r²SCAN single point, 8 runs (12 atoms): from 9 s (168 k-points, light settings) to 34 s (168 k-points, spin-polarised, light settings) on 4 vCPUs (AMD EPYC), summing to 2.5 min.", "Our DFT code, r²SCAN single point, 4 runs: from 10 s (12 atoms, 480 k-points) to 24 s (24 atoms, 96 k-points, spin-polarised, light settings) on 16 vCPUs (AMD EPYC), summing to 66 s.", "Our DFT code, r²SCAN relaxation, 2 runs (12 atoms, 200 k-points, spin-polarised, 7 steps): 22 to 24 s each on 16 vCPUs (AMD EPYC).", "Our DFT code, r²SCAN single point with band energies (12 atoms, 240 k-points, bands at 220 k-points): 12 s on 16 vCPUs (AMD EPYC).", "Our DFT code, r²SCAN single point with density of states (12 atoms, 108 k-points, 864-point k-mesh for the density of states): 10 s on 16 vCPUs (AMD EPYC).", "Our DFT code, r²SCAN+SOC single point with density of states (12 atoms, 108 k-points, 864-point k-mesh for the density of states): 43 s on 16 vCPUs (AMD EPYC).", "Together these used 58 vCPU-minutes."]}}